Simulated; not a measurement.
{"step": "AlH2(CH3)* → AlH(CH3)* + H*", "face": "Al₃Ta(110)", "about": "Part of a network of reactions for the thermal atomic layer deposition of Al3Ta on itself. The slab was cut from the crystal at rev-vdW-DF2's lattice (a = 3.846, c = 8.550 Å), and is 8.1 Å thick, with its lowest 57% of atoms held and Al outermost. In rev-vdW-DF2 it had the lowest surface energy of 23 endings of 9 low-index faces that aren't polar, each in its smallest cell, at chemical potentials midway between those of the film's equilibria with its two neighbouring solids. In rev-vdW-DF2's tests of this slab with Cl, CO and an adatom, a finer k-mesh than the energies' moved an energy of adsorption by up to 0.01 eV (0.7%), a wider cell (where the site was the same) by 0.01 eV (0.6%), and more held layers by 0.04 eV (2.3%), where the percentages are of those energies' mean size.", "method": "Plane-wave PAW DFT in our DFT code. rev-vdW-DF2 made the structures and vibrations, from starts that learned potentials proposed, and r²SCAN+rVV10, optB88-vdW and RPBE are single points on those structures. optB88-vdW is close kin to rev-vdW-DF2, so their agreement shows little, and RPBE has no dispersion, so it binds large fragments too weakly. A star marks what is adsorbed. Each fragment is alone in its cell on a clean face, where a film that grows is crowded and rough. Energies are electronic, with no zero-point energy unless they say so. The slab is Al66Ta18, with its lowest 48 atoms held, in a cell of 1.40 nm² by 25 Å, with a dipole correction. Its k-mesh is 2×2 shifted for structures and 3×3 for energies, which are extrapolated from a Gaussian smearing of 0.2 eV. Each energy had a search for lower electronic states. rev-vdW-DF2's also tested for a magnet, and the other methods have spin only where it found one. Wavenumbers are with the slab held still, so by the reduced mass the stretch of a bond to one of its atoms is too low, by up to about half where that atom is much the lighter. Reactants and products are each at their lowest found, and apart, from runs that aren't among those timed here. Free molecules and solids were relaxed in rev-vdW-DF2 too, in cells and meshes of their own, and each method has one cutoff for them and the slab. Atoms count as bonded within 1.22 times the sum of their covalent radii plus 0.1 Å, and hollows of different stacking aren't told apart.", "search": "The learned potential PET-MAD began 18 scans and 40 guesses with the bonds half made, and refined the lowest, which it also tried at 24 other places. Another learned potential climbed from 32 copies of the lowest tops. DFT tried 3 of the lowest paths, and a lower one may exist. Moves between sites and conformers are taken to be faster than the step. One calculator jumped between all these structures, which is the likely cause of any warning on its trajectory's energy.", "known_errors": ["Against 15 barriers of small molecules on Ru, Rh, Ir and NiAl, derived from measurements (three are those of functionals that match molecular beams, one of them RPBE), the mean absolute error was 0.41 eV (46% of the mean size) in rev-vdW-DF2, 0.50 (55%) in r²SCAN+rVV10, 0.35 (39%) in optB88-vdW and 0.16 (18%) in RPBE. On average rev-vdW-DF2 put the 7 from the gas 0.56 eV (77%) too low, the 5 splittings on the surface 0.29 eV (31%) too low and the 3 recombinations 0.28 eV (22%) too high. In rev-vdW-DF2, 29 differences between them of over 0.2 eV (0.87 on average) were 58% off, and 86% had the right sign. So rev-vdW-DF2 missed our pass mark (0.2 eV and 25%, with differences under 50% off and 85% right in sign). RPBE met it. Trends between faces are barely tested. No measured case had a halogen, a precursor or a large ligand, or was on Mo or a silicide.", "In all 26 whole reactions that were checked against tabulated enthalpies (of metal halides, carbonyls and RuO₄), all four methods put the way from the gaseous precursor to the film too far uphill, by a mean 1.6 to 1.9 eV a molecule (47% to 57% of the mean size). Their spread doesn't show this error, and how it's shared among the steps is unknown.", "A random 162 steps were searched again on PET-MAD alone, about three times as hard and from another seed. In rev-vdW-DF2 its top was over 0.1 eV lower (about 14% of a typical barrier) in 24, and that much higher in 11. Only 10 of the lower ones were converged saddles that lead to the products, and those were at most 0.5 eV lower.", "As a test of the program alone, VASP made r²SCAN+rVV10 single points on the same structures for 1099 steps of smaller fragments without spin. Its barriers differed from our DFT code's by a mean 0.004 eV (0.6% of their mean size), and by at most 0.03."], "outcome": "The top is a saddle that was converged on DFT's forces, with a negative curvature along its mode. DFT relaxations from its two sides gave the structures before and after it. Those could stop at 0.05 eV/Å, so either may be a shelf and no true minimum.", "top_above_the_reactants_eV": {"rev-vdW-DF2": 0.66, "r²SCAN+rVV10": 0.73, "optB88-vdW": 0.69, "RPBE": 0.64, "range": "0.09 eV, 13% of their mean size (0.07 eV without RPBE)"}, "top_above_the_free_molecule_eV": {"rev-vdW-DF2": -1.52, "r²SCAN+rVV10": -1.73, "optB88-vdW": -1.44, "RPBE": -1.06, "range": "0.67 eV, 47% of their mean size (0.29 eV without RPBE)", "signs": "agree"}, "reaction_energy_eV": {"rev-vdW-DF2": 0.7, "r²SCAN+rVV10": 0.77, "optB88-vdW": 0.73, "RPBE": 0.68, "range": "0.09 eV, 12% of their mean size (0.07 eV without RPBE)", "signs": "agree"}, "rates": {"about": "By transition-state theory, at kT/h over the highest in free energy of the top and the two sides, with no tunnelling, diffusion or count of equivalent paths. Where two fragments meet, a constant is per site, and is to be multiplied by both coverages. The adsorbate's atoms vibrate harmonically on a rigid slab, with imaginary modes and those under 50 cm⁻¹ raised to that, which understates the entropy of what is loosely bound.", "°C": [200, 300, 400], "forward": {"rev-vdW-DF2_zero_point_change_to_the_top_eV": -0.08, "rev-vdW-DF2_prefactor_over_the_top_at_300_°C_per_s": "1.8e+13", "log10_rate_constant_per_s": {"rev-vdW-DF2": [6.4, 7.8, 8.7], "r²SCAN+rVV10": [5.8, 7.2, 8.2], "optB88-vdW": [6.1, 7.5, 8.5], "RPBE": [6.7, 8.0, 8.9], "range": [0.9, 0.8, 0.7], "range_without_RPBE": [0.6, 0.6, 0.5]}}, "backward": "In every method its free energy only falls, so it's at the theory's ceiling of kT/h, about 1e13 per s.", "from_the_gas": {"about": "Of an ideal gas that is trapped at every collision, and then either leaves or takes this step, on 15 sites a nm².", "collisions_per_site_and_s_at_10_Pa": [12000.0, 11000.0, 10000.0], "log10_chance_per_collision": {"rev-vdW-DF2": [0.0, 0.0, 0.0], "r²SCAN+rVV10": [0.0, 0.0, 0.0], "optB88-vdW": [0.0, 0.0, 0.0], "RPBE": [0.0, 0.0, 0.0], "range": [0.0, 0.0, 0.0], "range_without_RPBE": [0.0, 0.0, 0.0]}}}, "in_rev-vdW-DF2": {"apart": {"AlH2(CH3)*": "Al to 2 Al and 1 Ta; H to 1 Al (×2)", "AlH(CH3)*": "Al to 3 Al and 1 Ta; H to 1 Al", "H*": "H to 2 Al"}, "along_the_path": {"before": {"eV_against_the_top_on_the_structures_mesh": -0.64, "parting_Al1–H7_Å": 1.79, "bonded": "Al to 2 Al and 1 Ta; H to 1 Al (×2)"}, "top": {"eV_against_the_top_on_the_structures_mesh": 0.0, "parting_Al1–H7_Å": 3.02, "bonded": "Al to 3 Al and 1 Ta; H to 1 Al (×2)"}, "after": {"eV_against_the_top_on_the_structures_mesh": -0.02, "parting_Al1–H7_Å": 3.24, "bonded": "Al to 3 Al and 1 Ta; H to 1 Al; H to 2 Al"}}, "at_the_top": {"bonds_to_the_slab_Å": {"Al1–Al(s)": [2.64, 2.82, 3.07], "Al1–Ta(s)": [2.69], "H6–Al(s)": [1.73], "H7–Al(s)": [1.71]}, "own_bonds_Å": {"Al1–C2": 1.97, "C2–H3": 1.1, "C2–H4": 1.1, "C2–H5": 1.1, "Al1–H6": 1.82}, "bader_charge_e": -1.09, "bader_charges_e": {"Al1": 1.26, "C2": -0.72, "H3": 0.01, "H4": -0.0, "H5": 0.0, "H6": -0.86, "H7": -0.78}, "work_function_eV": {"clean": 4.01, "with_it": 4.08}, "d_band_centre_of_the_bonded_atoms_when_clean_eV": 0.47, "largest_move_of_a_slab_atom_Å": 0.18, "wavenumbers_cm-1": "427i 57 93 111 142 201 220 472 525 624 633 646 1086 1169 1348 1366 1393 1395 2924 2998 3011", "structure_Å": "Al1 0.00 0.00 1.42; C2 -0.40 0.61 3.24; H3 -0.58 -0.24 3.92; H4 -1.29 1.26 3.26; H5 0.45 1.19 3.65; H6 1.12 -1.39 1.78; H7 -2.60 -1.52 1.40; Ta(s) -0.19 0.28 -1.25; Al(s) 1.24 -1.95 0.14; Al(s) -1.59 -1.90 0.08; Al(s) 1.20 2.44 -0.02"}}, "notes": ["No barrier was sought between the gas and its adsorbed state.", "In rev-vdW-DF2, r²SCAN+rVV10, optB88-vdW, RPBE the top lies below the reactants or the products, so the barrier is only the rise to the higher of those."], "run_times": ["a search for a fragment's poses with the learned potential PET-MAD (91 atoms): 352 s on 16 vCPUs (Intel Xeon).", "a search for a step's saddles with the learned potential PET-MAD (91 atoms): 641 s on 16 vCPUs (AMD EPYC).", "rev-vdW-DF2 search for a saddle and its ends in our DFT code, with the learned potential PET-MAD choosing the steps, 2 runs (91 atoms): 233 to 2,346 s each on 16 vCPUs (AMD EPYC).", "rev-vdW-DF2 relaxation of a slab in our DFT code (84 atoms): 35 s on 16 vCPUs (AMD EPYC).", "rev-vdW-DF2 single point on a slab in our DFT code, with a search for lower electronic states, 3 runs (84 to 91 atoms): 18 to 240 s each on 16 vCPUs (AMD EPYC).", "r²SCAN+rVV10 single point on a slab in our DFT code, with a search for lower electronic states, 2 runs (84 to 91 atoms): 126 s each on 16 vCPUs (AMD EPYC).", "optB88-vdW single point on a slab in our DFT code, with a search for lower electronic states, 2 runs (84 to 91 atoms): 29 to 132 s each on 16 vCPUs (AMD EPYC, Intel Xeon).", "RPBE single point on a slab in our DFT code, with a search for lower electronic states, 2 runs (84 to 91 atoms): 28 to 131 s each on 16 vCPUs (AMD EPYC, Intel Xeon).", "searches for saddles and their ends with a learned potential, and not DFT (91 atoms): 10 s on one shared H100.", "rev-vdW-DF2 force constants of an adsorbate by finite differences in our DFT code, 2 runs (91 atoms): 468 to 965 s each on 16 vCPUs (Intel Xeon)."]}